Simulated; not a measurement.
{"formula": "MnV2O5", "space_group": "Cmcm", "property": "orbital make-up of the electronic states", "method": {"name": "r²SCAN+U (U = 1.7 eV on Mn and 1 eV on V), with Löwdin's projections of the states", "program": "our DFT code", "known_error": "In our tests on eleven compounds of Cr to Ni, VASP's U, which acts on other orbitals than our DFT code's, gave the d states 1 to 9 points more of the valence edge, in one made the lowest empty state another band's, and moved the d states' centre up by up to 0.4 eV and the anion's p down by up to 0.6 in the five where those were compared, while another choice of orbitals often changes a share by 10 to 60% of itself."}, "notes": ["Our DFT code projects the states on free atoms' orbitals, made orthogonal by Löwdin's method, and our own script averages over energy, so counts and shares are approximate.", "A shell's centre is the mean energy of the middle 80% of its filled states, over all its element's atoms, and its marks are the means around their 10% and 90% points. Its count includes its share of the bonds, so a formally empty shell has one too.", "What a shell has below the lowest energy that is counted, as in the 2s bands of N, O and F, is left out, so its count can be short.", "Energies are from the valence-band top, and states are counted down to −12 eV. A shell may have gaps between its marks, so its centre is a mean and needn't be a level. Weight in a distant band can pull a mark far out, and the centre too.", "The U lowers the filled states of the shell that it acts on and raises the empty ones, so these figures depend on its size.", "The shares of the highest filled and the lowest empty state are means over any states that are degenerate with them. Those within 0.3 eV can differ, since a flatter band nearby can outweigh that state.", "The rest of the states lies in shells that aren't named, such as most elements' outer s, or in no orbital, as between the atoms. Most metals' empty p shells aren't projected on, so their neighbours' counts and shares take in part of that weight.", "The remaining notes are on the crystal's structure and ground state.", "In our tests on oxides, the gap in r²SCAN with a U missed measured ones by 0.5 eV on average, and was about as often too wide as too narrow.", "r²SCAN+U can choose the wrong magnetic order, or give one to a crystal that really has none."], "caution": "The crystal's structure or ground state is in some doubt; see the notes after the results.", "values": {"filled_shells": {"Mn 3d": {"electrons_per_atom": 5.1, "centre_eV": -2.68, "lower_mark_eV": -5.6, "upper_mark_eV": -0.5}, "V 3d": {"electrons_per_atom": 2.9, "centre_eV": -3.54, "lower_mark_eV": -6.2, "upper_mark_eV": -0.2}, "O 2p": {"electrons_per_atom": 5.0, "centre_eV": -4.22, "lower_mark_eV": -6.2, "upper_mark_eV": -2.0}}, "shares_within_0.3_eV_of_the_valence_band_top_percent": {"V 3d": 53, "O 2p": 29, "Mn 3d": 15, "the rest": 3}, "shares_within_0.3_eV_of_the_conduction_band_bottom_percent": {"V 3d": 79, "O 2p": 15, "Mn 3d": 3, "the rest": 3}, "shares_of_the_highest_filled_state_percent": {"O 2p": 37, "V 3d": 33, "Mn 3d": 28, "the rest": 3}, "shares_of_the_lowest_empty_state_percent": {"V 3d": 85, "O 2p": 11, "Mn 3d": 1, "the rest": 3}}, "structure": {"cell": {"a": 3.771, "b": 9.567, "c": 10.141}, "sites": [["Mn", "4c", 0, 0.1856, 0.25], ["V", "8f", 0, 0.1395, 0.5698], ["O", "4c", 0, 0.7813, 0.25], ["O", "8f", 0, 0.0354, 0.1117], ["O", "8f", 0, 0.3055, 0.0594]], "relaxed_in": "r²SCAN+U (U = 1.7 eV on Mn and 1 eV on V)", "starting_structure": "a calculated one from the Alexandria database"}, "ground_state": {"method": "r²SCAN+U", "program": "our DFT code", "energy_above_hull_meV_per_atom": 24, "magnetic_order": "antiferromagnetic"}, "notes_on_the_results": {"notes": ["The remaining notes are on the crystal's structure and ground state.", "The electrons with a U may settle in several states, and this is the lowest that a search found in this cell."]}, "run_times": {"this_property": ["Our DFT code, r²SCAN+U single point with density of states (32 atoms, 60 k-points, 576-point k-mesh for the density of states, spin-polarised): 3.0 min on 16 vCPUs (AMD EPYC)."]}}